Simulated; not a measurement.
{"formula": "Hf2Si0.5Ni0.5", "space_group": "I4/mcm", "property": "random alloy", "of": {"alloy": "Hf2Si1-xNix", "x": 0.5}, "method": {"name": "r²SCAN on a special quasirandom cell of 60 atoms, at 0 K and without the entropy of mixing", "program": "The DFT code, and icet 4.0 for the arrangement", "known_error": "We have no test on such alloys, and in our tests on eight alloys of two metals, the mixing energy missed the measured or fitted one by 17 meV per atom on average, and by 48 in Cu–Au."}, "notes": ["The distances are means over each shared site's 10 nearest atoms.", "The formation energy is relative to hcp Hf, ferromagnetic fcc Ni and diamond Si."], "caution": "Some of these results are doubtful; see the notes after them.", "structure": {"cell": {"a": 6.482, "c": 5.208}, "sites": [["Hf", "8h", 0.1598, 0.6598, 0], [{"Si": 0.5, "Ni": 0.5}, "4a", 0, 0, 0.25]], "relaxed_in": "r²SCAN", "starting_structure": "one between the relaxed Hf2Si and Hf2Ni, both begun in the structure of Hf2Si, which is a calculated one from the Materials Project"}, "values": {"mixing_energy_meV_per_atom": 44.8, "interaction_parameter_eV_per_shared_site": 0.537, "formation_energy_eV_per_atom": -0.51, "net_spin_moment_μB_per_atom": 0.0, "density_g_per_cm3": 12.15, "volume_Å3_per_atom": 18.24, "volume_above_vegards_law_percent": 0.6, "mean_nearest_neighbour_distances_Å": {"Hf–Si": 2.77, "Hf–Ni": 2.75, "Si–Si": 2.66, "Si–Ni": 2.6, "Ni–Ni": 2.55}}, "ground_state": {"method": "r²SCAN", "program": "dft", "energy_above_hull_meV_per_atom": 51}, "notes_on_the_results": {"notes": ["Among measured and predicted phases the hull is of Hf2Si (I4/mcm), HfNi (Cmcm) and Hf, and lies 6 meV per atom below the end members in this structure, from which the mixing energy is taken.", "The mixing energy takes the end members on the cell's own k-points, and would be 44.5 meV per atom with them on their usual meshes. In our tests on small cells of metals, the k-points left errors of up to 4 meV per atom in the mixing energy.", "Neither end member was found to have moments, and the cell was started with parallel spins on Ni. Another cell, which was started without spin, gave a mixing energy of 44.8 meV per atom, at x = 0.5. No other start was tried, so a lower state may exist.", "The cell ended with next to no moment.", "The structure is the supercell's average, in Hf2Si's symmetry, and the atoms lie up to 0.08 Å from its sites. A learned potential took the relaxation's first steps, and DFT finished it.", "Another structure of this formula, one from Alexandria in space group P4/mcc, lies 12 meV per atom below the crystal. That structure has a formation energy of −0.522 eV per atom and 18.2 Å³ per atom, and is listed with 12 atoms in its primitive cell. On its own mesh of k-points, that structure's gap is zero in r²SCAN."]}, "run_times": {"this_property": ["r²SCAN single point, 5 runs (6 atoms): from 5 s (7×7×7 k-mesh, light settings) to 9 s (7×7×7 k-mesh, spin-polarised, light settings) on 4 vCPUs (AMD EPYC), summing to 37 s.", "r²SCAN relaxation (6 atoms, 7×7×7 k-mesh, 5 steps): 10 s on 4 vCPUs (AMD EPYC).", "r²SCAN single point with band energies (6 atoms, 8×8×8 k-mesh, bands at 216 k-points): 19 s on 4 vCPUs (AMD EPYC).", "r²SCAN single point with density of states (6 atoms, 6×6×6 k-mesh, 12×12×12 k-mesh for the density of states): 12 s on 4 vCPUs (AMD EPYC).", "r²SCAN+SOC single point with density of states (6 atoms, 6×6×6 k-mesh, 12×12×12 k-mesh for the density of states): 15 s on 16 vCPUs (AMD EPYC).", "The learned potential PET-OMat, first guess at the structure, which DFT may not use (6 atoms): 10 s on 4 vCPUs (Intel Xeon).", "r²SCAN single point, 13 runs: from 7 s (6 atoms, 7×7×7 k-mesh, light settings) to 37 s (12 atoms, 144 k-points, spin-polarised, light settings) on 4 vCPUs (AMD EPYC), summing to 4.3 min.", "r²SCAN single point, 3 runs: from 35 s (6 atoms, 1,000 k-points) to 8.7 min (60 atoms, 100 k-points) on 16 vCPUs (AMD EPYC), summing to 18 min.", "r²SCAN relaxation (6 atoms, 320 k-points, 6 steps): 16 s on 4 vCPUs (AMD EPYC).", "r²SCAN relaxation (60 atoms, 48 k-points, 5 steps): 7.8 min on 16 vCPUs (AMD EPYC).", "r²SCAN relaxation, 2 runs (60 atoms, 48 k-points, spin-polarised, 5 steps): 14 min each on 32 vCPUs (AMD EPYC).", "r²SCAN single point with band energies (6 atoms, 432 k-points, bands at 216 k-points): 21 s on 4 vCPUs (AMD EPYC).", "The learned potential PET-OMat, relaxations of the shaken end members, with the choice of their supercell (60 atoms): 18 s on 4 vCPUs (AMD EPYC).", "icet and the learned potential PET-OMat, search for a special quasirandom structure, and its relaxation to start DFT from (60 atoms): 20 s on 4 vCPUs (AMD EPYC).", "Together these used 22 vCPU-hours.", "Of these, the runs added for a random alloy's supercell (methods run: r²SCAN, a learned potential) used 22 vCPU-hours.", "A calculation may also rest on runs that weren't added for it.", "Its runs, timed or not, include those on its pure end members."]}}